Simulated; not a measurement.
{"formula": "BaZrSiO5", "space_group": "C2/c", "property": "lattice thermal conductivity", "of": {"temperature_K": 300}, "method": {"name": "harmonic phonons by finite displacements in r²SCAN", "program": "Our DFT code for the forces and phonopy 4.13 for the interpolation, with our own scripts for the force constants and sums", "known_error": "In our tests of r²SCAN, 11 of 136 crystals with a measured structure had an imaginary mode, and in 7 crystals whose lowest mode was at 20i to 73i cm⁻¹, VASP's lay within 9 cm⁻¹ of it."}, "notes": ["Wavevectors q are in the reciprocal axes of the conventional cell. After ≡ comes the shortest equivalent one.", "The remaining notes are on the crystal's structure and ground state.", "The gap in r²SCAN is typically 20 to 30% too narrow, by our tests."], "caution": "Some of these results are doubtful; see the notes after them.", "structure": {"cell": {"a": 7.049, "b": 9.432, "c": 7.565, "beta": 113.78}, "sites": [["Ba", "4e", 0, 0.335, 0.25], ["Zr", "4a", 0, 0, 0], ["Si", "4e", 0, 0.6879, 0.25], ["O", "4e", 0, 0.0684, 0.25], ["O", "8f", 0.0854, 0.2103, 0.6199], ["O", "8f", 0.1847, 0.4172, 0.8939]], "relaxed_in": "r²SCAN", "starting_structure": "a calculated one from the Alexandria database"}, "values": {"conductivity_W_per_m_K": null}, "ground_state": {"method": "r²SCAN", "program": "our DFT code", "energy_above_hull_meV_per_atom": 45, "magnetic_order": "none"}, "notes_on_the_results": {"notes": ["No conductivity was calculated, since the Boltzmann equation needs every phonon to be real.", "There are imaginary modes at 2 of the 6 wavevectors that were calculated. The lowest calculated mode is 42i cm⁻¹ at the zone-boundary point q = (1, 0, 0) ≡ (0, 1, 0). It has 52% of its kinetic energy on O and 42% on Ba, and moves the atoms mostly along a. O moves furthest. So the crystal would distort at 0 K, unless zero-point motion prevents it. Heat can make such a structure stable, which harmonic phonons can't show."]}, "run_times": {"this_property": ["Our DFT code, r²SCAN single point, 31 runs (16 atoms, 4×4×4 k-mesh): 20 to 26 s each on 4 vCPUs (AMD EPYC), summing to 12 min.", "Our DFT code, r²SCAN single point, 92 runs (32 atoms, 32 k-points): 9 to 18 s each on 16 vCPUs (AMD EPYC), summing to 22 min.", "Our DFT code, r²SCAN DFPT permittivity and Born charges with their ground state (16 atoms, 45 k-points, further k-points of its own for the field's response): 13 s on 16 vCPUs (AMD EPYC).", "phonopy, phonon spectrum and thermal properties from given force constants (16 atoms): 6 s on 4 vCPUs (AMD EPYC).", "phonopy, phonon density of states from given force constants (16 atoms): 3 s on 4 vCPUs (AMD EPYC).", "Together these used 6.6 vCPU-hours."]}}